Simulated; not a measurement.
{"formula": "In2S3", "space_group": "I4_1/amd", "property": "shifts of the vibrations at Γ with pressure", "method": {"name": "harmonic modes at Γ, from force constants by perturbation theory in r²SCAN, in cells with 2% less and more volume, with the shape and atoms relaxed", "program": "The DFT code, with our own scripts for the modes and their slopes", "known_error": "In our tests on 14 insulators without moments, half of 62 measured slopes, all under 10 cm⁻¹ per GPa, were met within 0.4, and nine in ten within 1.1."}, "notes": ["A Grüneisen parameter is −d ln ν/d ln V, and a slope is that times the frequency over the bulk modulus, both at zero pressure and 0 K.", "Under 50 cm⁻¹ neither a Grüneisen parameter nor a slope counts as a value, since a small error in the forces can change them much.", "In our tests, two codes' Grüneisen parameters differed by up to 0.15 for lines above 170 cm⁻¹, and mostly by up to 0.4 for those from 90 to 150, and none under 90 was compared. For a line near 90 cm⁻¹ that pressure softens fast, they were −5.9 and −4.4.", "Polar modes are taken at their transverse frequencies.", "The remaining notes are on the crystal's structure and ground state.", "The gap in r²SCAN is typically 20 to 30% too narrow, by our tests."], "values": {"highest_mode_slope_cm-1_per_GPa": 8.5, "highest_mode_gruneisen_parameter": 1.33, "least_gruneisen_parameter_of_modes_from_50_cm-1": -0.1, "modes": [{"frequency_cm-1": 39, "symmetry": "Eu", "allowed_in": "infrared", "gruneisen_parameter": null, "slope_cm-1_per_GPa": null, "kinetic_energy_and_motion": "In 77%, S 23%"}, {"frequency_cm-1": 45, "symmetry": "B1u", "allowed_in": "neither Raman nor infrared", "gruneisen_parameter": null, "slope_cm-1_per_GPa": null, "kinetic_energy_and_motion": "In 86%"}, {"frequency_cm-1": 47, "symmetry": "Eg", "allowed_in": "Raman", "gruneisen_parameter": null, "slope_cm-1_per_GPa": null, "kinetic_energy_and_motion": "In 83%, S 17%"}, {"frequency_cm-1": 48, "symmetry": "A1u", "allowed_in": "neither Raman nor infrared", "gruneisen_parameter": null, "slope_cm-1_per_GPa": null, "kinetic_energy_and_motion": "In 86%"}, {"frequency_cm-1": 49, "symmetry": "Eu", "allowed_in": "infrared", "gruneisen_parameter": null, "slope_cm-1_per_GPa": null, "kinetic_energy_and_motion": "In 86%"}, {"frequency_cm-1": 55, "symmetry": "Eu", "allowed_in": "infrared", "gruneisen_parameter": 0.4, "slope_cm-1_per_GPa": 0.4, "kinetic_energy_and_motion": "In 87%"}, {"frequency_cm-1": 59, "symmetry": "Eg", "allowed_in": "Raman", "gruneisen_parameter": 0.1, "slope_cm-1_per_GPa": 0.1, "kinetic_energy_and_motion": "In 79%, S 21%"}, {"frequency_cm-1": 66, "symmetry": "B2u", "allowed_in": "neither Raman nor infrared", "gruneisen_parameter": 1.4, "slope_cm-1_per_GPa": 1.6, "kinetic_energy_and_motion": "In 75%, S 25%"}, {"frequency_cm-1": 66, "symmetry": "A2g", "allowed_in": "neither Raman nor infrared", "gruneisen_parameter": 0.5, "slope_cm-1_per_GPa": 0.6, "kinetic_energy_and_motion": "In 88%"}, {"frequency_cm-1": 68, "symmetry": "B2g", "allowed_in": "Raman", "gruneisen_parameter": 1.4, "slope_cm-1_per_GPa": 1.6, "kinetic_energy_and_motion": "In 87%"}, {"frequency_cm-1": 75, "symmetry": "A1g", "allowed_in": "Raman", "gruneisen_parameter": 0.9, "slope_cm-1_per_GPa": 1.2, "kinetic_energy_and_motion": "In 90%"}, {"frequency_cm-1": 76, "symmetry": "B1u", "allowed_in": "neither Raman nor infrared", "gruneisen_parameter": 1.4, "slope_cm-1_per_GPa": 1.8, "kinetic_energy_and_motion": "In 93%"}, {"frequency_cm-1": 77, "symmetry": "A1u", "allowed_in": "neither Raman nor infrared", "gruneisen_parameter": 1.5, "slope_cm-1_per_GPa": 2.0, "kinetic_energy_and_motion": "In 93%"}, {"frequency_cm-1": 78, "symmetry": "B2u", "allowed_in": "neither Raman nor infrared", "gruneisen_parameter": 1.1, "slope_cm-1_per_GPa": 1.4, "kinetic_energy_and_motion": "In 93%"}, {"frequency_cm-1": 79, "symmetry": "Eu", "allowed_in": "infrared", "gruneisen_parameter": 0.0, "slope_cm-1_per_GPa": -0.1, "kinetic_energy_and_motion": "In 87%"}, {"frequency_cm-1": 83, "symmetry": "A2u", "allowed_in": "infrared", "gruneisen_parameter": -0.1, "slope_cm-1_per_GPa": -0.1, "kinetic_energy_and_motion": "In 88%"}, {"frequency_cm-1": 86, "symmetry": "Eg", "allowed_in": "Raman", "gruneisen_parameter": 0.6, "slope_cm-1_per_GPa": 0.9, "kinetic_energy_and_motion": "In 87%"}, {"frequency_cm-1": 91, "symmetry": "B1g", "allowed_in": "Raman", "gruneisen_parameter": 1.1, "slope_cm-1_per_GPa": 1.7, "kinetic_energy_and_motion": "In 79%, S 21%"}, {"frequency_cm-1": 93, "symmetry": "A2u", "allowed_in": "infrared", "gruneisen_parameter": 0.7, "slope_cm-1_per_GPa": 1.1, "kinetic_energy_and_motion": "In 87%"}, {"frequency_cm-1": 94, "symmetry": "B2u", "allowed_in": "neither Raman nor infrared", "gruneisen_parameter": 0.5, "slope_cm-1_per_GPa": 0.8, "kinetic_energy_and_motion": "In 90%"}, {"frequency_cm-1": 95, "symmetry": "Eu", "allowed_in": "infrared", "gruneisen_parameter": 0.3, "slope_cm-1_per_GPa": 0.5, "kinetic_energy_and_motion": "In 79%, S 21%"}, {"frequency_cm-1": 103, "symmetry": "B1g", "allowed_in": "Raman", "gruneisen_parameter": 0.4, "slope_cm-1_per_GPa": 0.8, "kinetic_energy_and_motion": "In 89%"}, {"frequency_cm-1": 104, "symmetry": "Eg", "allowed_in": "Raman", "gruneisen_parameter": 0.7, "slope_cm-1_per_GPa": 1.2, "kinetic_energy_and_motion": "In 84%, S 16%"}, {"frequency_cm-1": 116, "symmetry": "A1g", "allowed_in": "Raman", "gruneisen_parameter": 0.9, "slope_cm-1_per_GPa": 1.9, "kinetic_energy_and_motion": "In 94%"}, {"frequency_cm-1": 125, "symmetry": "Eu", "allowed_in": "infrared", "gruneisen_parameter": 0.8, "slope_cm-1_per_GPa": 1.6, "kinetic_energy_and_motion": "In 73%, S 27%"}, {"frequency_cm-1": 126, "symmetry": "Eg", "allowed_in": "Raman", "gruneisen_parameter": 0.9, "slope_cm-1_per_GPa": 2.0, "kinetic_energy_and_motion": "In 75%, S 25%"}, {"frequency_cm-1": 138, "symmetry": "B1g", "allowed_in": "Raman", "gruneisen_parameter": 0.9, "slope_cm-1_per_GPa": 2.1, "kinetic_energy_and_motion": "In 82%, S 18%"}, {"frequency_cm-1": 151, "symmetry": "B2u", "allowed_in": "neither Raman nor infrared", "gruneisen_parameter": 0.9, "slope_cm-1_per_GPa": 2.5, "kinetic_energy_and_motion": "In 88%"}, {"frequency_cm-1": 154, "symmetry": "A2u", "allowed_in": "infrared", "gruneisen_parameter": 0.7, "slope_cm-1_per_GPa": 1.9, "kinetic_energy_and_motion": "In 85%, S 15%"}, {"frequency_cm-1": 162, "symmetry": "A1g", "allowed_in": "Raman", "gruneisen_parameter": 1.1, "slope_cm-1_per_GPa": 3.0, "kinetic_energy_and_motion": "In 90%"}, {"frequency_cm-1": 165, "symmetry": "Eu", "allowed_in": "infrared", "gruneisen_parameter": 1.1, "slope_cm-1_per_GPa": 3.3, "kinetic_energy_and_motion": "In 90%"}, {"frequency_cm-1": 167, "symmetry": "A2g", "allowed_in": "neither Raman nor infrared", "gruneisen_parameter": 1.4, "slope_cm-1_per_GPa": 4.2, "kinetic_energy_and_motion": "S 99%"}, {"frequency_cm-1": 170, "symmetry": "B2g", "allowed_in": "Raman", "gruneisen_parameter": 1.37, "slope_cm-1_per_GPa": 4.1, "kinetic_energy_and_motion": "S 100%"}, {"frequency_cm-1": 171, "symmetry": "A2u", "allowed_in": "infrared", "gruneisen_parameter": 1.1, "slope_cm-1_per_GPa": 3.3, "kinetic_energy_and_motion": "In 93%"}, {"frequency_cm-1": 171, "symmetry": "B1u", "allowed_in": "neither Raman nor infrared", "gruneisen_parameter": 1.37, "slope_cm-1_per_GPa": 4.1, "kinetic_energy_and_motion": "S 99%"}, {"frequency_cm-1": 172, "symmetry": "A2g", "allowed_in": "neither Raman nor infrared", "gruneisen_parameter": 1.32, "slope_cm-1_per_GPa": 4.0, "kinetic_energy_and_motion": "S 100%"}, {"frequency_cm-1": 172, "symmetry": "Eg", "allowed_in": "Raman", "gruneisen_parameter": 1.37, "slope_cm-1_per_GPa": 4.1, "kinetic_energy_and_motion": "S 99%"}, {"frequency_cm-1": 181, "symmetry": "B2g", "allowed_in": "Raman", "gruneisen_parameter": 0.91, "slope_cm-1_per_GPa": 2.9, "kinetic_energy_and_motion": "S 95%"}, {"frequency_cm-1": 183, "symmetry": "A1u", "allowed_in": "neither Raman nor infrared", "gruneisen_parameter": 0.95, "slope_cm-1_per_GPa": 3.0, "kinetic_energy_and_motion": "S 94%"}, {"frequency_cm-1": 183, "symmetry": "A1g", "allowed_in": "Raman", "gruneisen_parameter": 1.0, "slope_cm-1_per_GPa": 3.2, "kinetic_energy_and_motion": "S 100%"}, {"frequency_cm-1": 184, "symmetry": "B2u", "allowed_in": "neither Raman nor infrared", "gruneisen_parameter": 0.74, "slope_cm-1_per_GPa": 2.4, "kinetic_energy_and_motion": "In 94%"}, {"frequency_cm-1": 189, "symmetry": "Eu", "allowed_in": "infrared", "gruneisen_parameter": 1.84, "slope_cm-1_per_GPa": 6.1, "kinetic_energy_and_motion": "S 78%, In 22%; stretches In–S"}, {"frequency_cm-1": 197, "symmetry": "Eg", "allowed_in": "Raman", "gruneisen_parameter": 1.23, "slope_cm-1_per_GPa": 4.3, "kinetic_energy_and_motion": "S 92%"}, {"frequency_cm-1": 198, "symmetry": "Eu", "allowed_in": "infrared", "gruneisen_parameter": 1.48, "slope_cm-1_per_GPa": 5.1, "kinetic_energy_and_motion": "S 87%; stretches In–S"}, {"frequency_cm-1": 209, "symmetry": "Eu", "allowed_in": "infrared", "gruneisen_parameter": 1.74, "slope_cm-1_per_GPa": 6.3, "kinetic_energy_and_motion": "S 74%, In 26%; stretches In–S"}, {"frequency_cm-1": 212, "symmetry": "A2u", "allowed_in": "infrared", "gruneisen_parameter": 1.32, "slope_cm-1_per_GPa": 4.9, "kinetic_energy_and_motion": "S 74%, In 26%; stretches In–S"}, {"frequency_cm-1": 214, "symmetry": "Eg", "allowed_in": "Raman", "gruneisen_parameter": 1.55, "slope_cm-1_per_GPa": 5.8, "kinetic_energy_and_motion": "S 77%, In 23%; stretches In–S"}, {"frequency_cm-1": 216, "symmetry": "B1u", "allowed_in": "neither Raman nor infrared", "gruneisen_parameter": 1.67, "slope_cm-1_per_GPa": 6.3, "kinetic_energy_and_motion": "S 88%; stretches In–S"}, {"frequency_cm-1": 216, "symmetry": "B1g", "allowed_in": "Raman", "gruneisen_parameter": 1.12, "slope_cm-1_per_GPa": 4.2, "kinetic_energy_and_motion": "S 95%; stretches In–S"}, {"frequency_cm-1": 217, "symmetry": "Eu", "allowed_in": "infrared", "gruneisen_parameter": 1.45, "slope_cm-1_per_GPa": 5.5, "kinetic_energy_and_motion": "S 86%; stretches In–S"}, {"frequency_cm-1": 219, "symmetry": "B2u", "allowed_in": "neither Raman nor infrared", "gruneisen_parameter": 1.25, "slope_cm-1_per_GPa": 4.8, "kinetic_energy_and_motion": "S 97%; stretches In–S"}, {"frequency_cm-1": 221, "symmetry": "Eg", "allowed_in": "Raman", "gruneisen_parameter": 1.24, "slope_cm-1_per_GPa": 4.8, "kinetic_energy_and_motion": "S 89%; stretches In–S"}, {"frequency_cm-1": 222, "symmetry": "A1u", "allowed_in": "neither Raman nor infrared", "gruneisen_parameter": 1.67, "slope_cm-1_per_GPa": 6.5, "kinetic_energy_and_motion": "S 92%; stretches In–S"}, {"frequency_cm-1": 243, "symmetry": "A1g", "allowed_in": "Raman", "gruneisen_parameter": 1.13, "slope_cm-1_per_GPa": 4.8, "kinetic_energy_and_motion": "S 92%; stretches In–S"}, {"frequency_cm-1": 248, "symmetry": "B1g", "allowed_in": "Raman", "gruneisen_parameter": 0.63, "slope_cm-1_per_GPa": 2.7, "kinetic_energy_and_motion": "S 92%; stretches In–S"}, {"frequency_cm-1": 248, "symmetry": "Eg", "allowed_in": "Raman", "gruneisen_parameter": 1.08, "slope_cm-1_per_GPa": 4.7, "kinetic_energy_and_motion": "S 91%; stretches In–S"}, {"frequency_cm-1": 250, "symmetry": "A2u", "allowed_in": "infrared", "gruneisen_parameter": 1.36, "slope_cm-1_per_GPa": 5.9, "kinetic_energy_and_motion": "S 94%; stretches In–S"}, {"frequency_cm-1": 251, "symmetry": "B2u", "allowed_in": "neither Raman nor infrared", "gruneisen_parameter": 1.37, "slope_cm-1_per_GPa": 6.0, "kinetic_energy_and_motion": "S 86%; stretches In–S"}, {"frequency_cm-1": 254, "symmetry": "A2g", "allowed_in": "neither Raman nor infrared", "gruneisen_parameter": 1.04, "slope_cm-1_per_GPa": 4.6, "kinetic_energy_and_motion": "S 89%; stretches In–S"}, {"frequency_cm-1": 258, "symmetry": "Eu", "allowed_in": "infrared", "gruneisen_parameter": 0.59, "slope_cm-1_per_GPa": 2.6, "kinetic_energy_and_motion": "S 80%, In 20%; stretches In–S"}, {"frequency_cm-1": 261, "symmetry": "Eg", "allowed_in": "Raman", "gruneisen_parameter": 0.79, "slope_cm-1_per_GPa": 3.6, "kinetic_energy_and_motion": "S 98%"}, {"frequency_cm-1": 262, "symmetry": "Eu", "allowed_in": "infrared", "gruneisen_parameter": 0.95, "slope_cm-1_per_GPa": 4.3, "kinetic_energy_and_motion": "S 92%; stretches In–S"}, {"frequency_cm-1": 264, "symmetry": "B1u", "allowed_in": "neither Raman nor infrared", "gruneisen_parameter": 1.06, "slope_cm-1_per_GPa": 4.9, "kinetic_energy_and_motion": "S 92%; stretches In–S"}, {"frequency_cm-1": 264, "symmetry": "A1g", "allowed_in": "Raman", "gruneisen_parameter": 0.73, "slope_cm-1_per_GPa": 3.4, "kinetic_energy_and_motion": "S 99%"}, {"frequency_cm-1": 265, "symmetry": "B2g", "allowed_in": "Raman", "gruneisen_parameter": 1.13, "slope_cm-1_per_GPa": 5.3, "kinetic_energy_and_motion": "S 91%; stretches In–S"}, {"frequency_cm-1": 266, "symmetry": "B1g", "allowed_in": "Raman", "gruneisen_parameter": 1.2, "slope_cm-1_per_GPa": 5.6, "kinetic_energy_and_motion": "S 86%; stretches In–S"}, {"frequency_cm-1": 272, "symmetry": "A1u", "allowed_in": "neither Raman nor infrared", "gruneisen_parameter": 1.12, "slope_cm-1_per_GPa": 5.3, "kinetic_energy_and_motion": "S 93%; stretches In–S"}, {"frequency_cm-1": 274, "symmetry": "Eg", "allowed_in": "Raman", "gruneisen_parameter": 0.98, "slope_cm-1_per_GPa": 4.7, "kinetic_energy_and_motion": "S 78%, In 22%; stretches In–S"}, {"frequency_cm-1": 290, "symmetry": "A2u", "allowed_in": "infrared", "gruneisen_parameter": 0.27, "slope_cm-1_per_GPa": 1.4, "kinetic_energy_and_motion": "S 82%, In 18%; stretches In–S"}, {"frequency_cm-1": 291, "symmetry": "Eu", "allowed_in": "infrared", "gruneisen_parameter": 0.52, "slope_cm-1_per_GPa": 2.6, "kinetic_energy_and_motion": "S 72%, In 28%; stretches In–S"}, {"frequency_cm-1": 298, "symmetry": "A2u", "allowed_in": "infrared", "gruneisen_parameter": 0.94, "slope_cm-1_per_GPa": 4.9, "kinetic_energy_and_motion": "S 83%, In 17%; stretches In–S"}, {"frequency_cm-1": 299, "symmetry": "Eu", "allowed_in": "infrared", "gruneisen_parameter": 1.85, "slope_cm-1_per_GPa": 9.7, "kinetic_energy_and_motion": "S 89%; stretches In–S"}, {"frequency_cm-1": 300, "symmetry": "Eg", "allowed_in": "Raman", "gruneisen_parameter": 1.84, "slope_cm-1_per_GPa": 9.7, "kinetic_energy_and_motion": "S 90%; stretches In–S"}, {"frequency_cm-1": 301, "symmetry": "B2u", "allowed_in": "neither Raman nor infrared", "gruneisen_parameter": 0.51, "slope_cm-1_per_GPa": 2.7, "kinetic_energy_and_motion": "S 92%; stretches In–S"}, {"frequency_cm-1": 303, "symmetry": "B1g", "allowed_in": "Raman", "gruneisen_parameter": 0.73, "slope_cm-1_per_GPa": 3.9, "kinetic_energy_and_motion": "S 91%; stretches In–S"}, {"frequency_cm-1": 305, "symmetry": "B2u", "allowed_in": "neither Raman nor infrared", "gruneisen_parameter": 0.28, "slope_cm-1_per_GPa": 1.5, "kinetic_energy_and_motion": "S 77%, In 23%; stretches In–S"}, {"frequency_cm-1": 306, "symmetry": "A1g", "allowed_in": "Raman", "gruneisen_parameter": 0.66, "slope_cm-1_per_GPa": 3.5, "kinetic_energy_and_motion": "S 91%; stretches In–S"}, {"frequency_cm-1": 309, "symmetry": "A2u", "allowed_in": "infrared", "gruneisen_parameter": 1.39, "slope_cm-1_per_GPa": 7.5, "kinetic_energy_and_motion": "S 95%; stretches In–S"}, {"frequency_cm-1": 317, "symmetry": "Eu", "allowed_in": "infrared", "gruneisen_parameter": 1.26, "slope_cm-1_per_GPa": 7.0, "kinetic_energy_and_motion": "S 92%; stretches In–S"}, {"frequency_cm-1": 320, "symmetry": "B1g", "allowed_in": "Raman", "gruneisen_parameter": 1.34, "slope_cm-1_per_GPa": 7.5, "kinetic_energy_and_motion": "S 89%; stretches In–S"}, {"frequency_cm-1": 320, "symmetry": "Eg", "allowed_in": "Raman", "gruneisen_parameter": 1.18, "slope_cm-1_per_GPa": 6.6, "kinetic_energy_and_motion": "S 93%; stretches In–S"}, {"frequency_cm-1": 350, "symmetry": "A2u", "allowed_in": "infrared", "gruneisen_parameter": 1.2, "slope_cm-1_per_GPa": 7.4, "kinetic_energy_and_motion": "S 96%; stretches In–S"}, {"frequency_cm-1": 353, "symmetry": "A1g", "allowed_in": "Raman", "gruneisen_parameter": 1.22, "slope_cm-1_per_GPa": 7.5, "kinetic_energy_and_motion": "S 93%; stretches In–S"}, {"frequency_cm-1": 355, "symmetry": "B1g", "allowed_in": "Raman", "gruneisen_parameter": 1.21, "slope_cm-1_per_GPa": 7.5, "kinetic_energy_and_motion": "S 97%; stretches In–S"}, {"frequency_cm-1": 355, "symmetry": "B2u", "allowed_in": "neither Raman nor infrared", "gruneisen_parameter": 1.37, "slope_cm-1_per_GPa": 8.5, "kinetic_energy_and_motion": "S 98%; stretches In–S"}, {"frequency_cm-1": 359, "symmetry": "A1g", "allowed_in": "Raman", "gruneisen_parameter": 1.44, "slope_cm-1_per_GPa": 9.1, "kinetic_energy_and_motion": "S 99%; stretches In–S"}, {"frequency_cm-1": 364, "symmetry": "B2u", "allowed_in": "neither Raman nor infrared", "gruneisen_parameter": 1.33, "slope_cm-1_per_GPa": 8.5, "kinetic_energy_and_motion": "S 90%; stretches In–S"}], "bulk_modulus_GPa": 57, "percent_change_of_axes_for_1_percent_of_volume": {"a": 0.33, "c": 0.34}}, "measured": ["The measured highest Raman-active phonon that isn't an LO mode is 365 cm⁻¹, by Raman spectroscopy, on a film (Ali et al., Scientific Reports, 2022).", "A measured frequency includes anharmonicity, which a harmonic one leaves out, and a mode that the measurement doesn't see can lie higher.", "Measured: bulk modulus 63 GPa (powder, high-pressure X-ray diffraction)."], "structure": {"origin_choice": 2, "cell": {"a": 7.678, "c": 32.653}, "sites": [["In", "8c", 0, 0, 0], ["In", "8e", 0, 0.25, 0.2045], ["In", "16h", 0, 0.018, 0.6679], ["S", "16h", 0, 0.0066, 0.7493], ["S", "16h", 0, 0.0118, 0.0778], ["S", "16h", 0, 0.0217, 0.4129]], "relaxed_in": "r²SCAN", "starting_structure": "a measured one from the Crystallography Open Database"}, "ground_state": {"method": "r²SCAN", "program": "dft", "energy_above_hull_meV_per_atom": 0, "magnetic_order": "none"}, "notes_on_the_results": {"notes": ["A separate calculation of its harmonic spectrum, by frozen waves, found no imaginary mode at its own wavevectors."]}, "run_times": {"this_property": ["r²SCAN relaxation in a fixed cell, 5 runs (40 atoms, 75 k-points): from 30 s (3 steps) to 46 s (5 steps) on 16 vCPUs (AMD EPYC), summing to 3.0 min.", "r²SCAN DFPT Γ-point phonons with their ground state, 4 runs (40 atoms): from 2.4 min (25 k-points) to 11 min (100 k-points) on 16 vCPUs (AMD EPYC), summing to 31 min.", "Together these used 9.1 vCPU-hours."]}}